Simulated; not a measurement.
{"formula": "Mo2N", "space_group": "I4_1/amd", "property": "the elastic constants, and the bulk, shear and Young's moduli, in a hybrid", "method": {"name": "small strains in a hybrid, starting from the crystal as relaxed in HSEsol", "program": "dft", "run_in": "HSEsol", "as_run": ["There are no elastic constants in HSEsol. A strained cell's energy doesn't fit a stress that is linear in the strain, as happens near an instability. That was in r²SCAN at HSEsol's lattice, where the cells are first relaxed, so none was run in HSEsol."], "in_general": "The crystal is strained slightly along each independent direction, in the hybrid that relaxed it and its own magnetic order. Each cell's atoms are relaxed on a coarse k-mesh, and r²SCAN's change of stress on a fine one corrects for that, except in a magnetic or correlated insulator, or where a strain nearly closes r²SCAN's gap. The moduli are Hill's means at 0 K. The DFT code relaxes the crystal and each strained cell's atoms, and gives the stresses. Our own scripts combine them and fit the constants."}, "values": {"bulk_modulus_in_GPa": null, "shear_modulus_in_GPa": null, "Young's_modulus_in_GPa": null}, "structure": {"origin_choice": 2, "cell": {"a": 4.18, "c": 7.927}, "sites": [["Mo", "8e", 0, 0.25, 0.135], ["N", "4a", 0, 0.75, 0.125]], "relaxed_in": "HSEsol", "starting_structure": "a measured one from the Crystallography Open Database"}, "notes_on_the_results": {"notes": ["There are no elastic constants in HSEsol. A strained cell's energy doesn't fit a stress that is linear in the strain, as happens near an instability. That was in r²SCAN at HSEsol's lattice, where the cells are first relaxed, so none was run in HSEsol."]}, "run_times": {"this_calculation": ["r²SCAN relaxation in a fixed cell for the elastic constants, 5 runs (6 atoms, 16×16×16 k-mesh): from 16 s (3 steps) to 2.5 min (12 steps) on 16 vCPUs (AMD EPYC), summing to 5.5 min."]}}